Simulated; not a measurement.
{"formula": "LaY3Se6", "space_group": "P2_1/m", "property": "orbital make-up of the electronic states", "method": {"name": "r²SCAN+rVV10, with Löwdin's projections of the states", "program": "our DFT code", "known_error": "In our tests on 61 crystals, our DFT code and VASP agreed within 0.05 eV on a centre and 1 point on a share nine times in ten, but another choice of orbitals often changes a share by 10 to 60% of itself, and typically moves a centre by 0.1 eV, or by 0.3 for an early metal's d and 0.7 for a metal's p."}, "notes": ["Our DFT code projects the states on free atoms' orbitals, made orthogonal by Löwdin's method, and our own script averages over energy, so counts and shares are approximate.", "A shell's centre is the mean energy of the middle 80% of its filled states, over all its element's atoms, and its marks are the means around their 10% and 90% points. Its count includes its share of the bonds, so a formally empty shell has one too.", "The shares of the highest filled and the lowest empty state are means over any states that are degenerate with them. Those within 0.3 eV can differ, since a flatter band nearby can outweigh that state.", "The rest of the states lies in shells that aren't named, such as most elements' outer s, or in no orbital, as between the atoms. Most metals' empty p shells aren't projected on, so their neighbours' counts and shares take in part of that weight.", "The d shells of La and Y are wide enough to take in part of the neighbours' states, so their weight in the filled states can be too high.", "The f shell of La is empty in the free atom, so its count is mixed in from other states, and its weight in the filled states depends much on the projection.", "r²SCAN puts the empty f levels of La too low, so their share of the lowest empty states can be too high.", "These states are calculated without spin–orbit coupling, which would split Se 4p."], "caution": "The crystal's structure or ground state is in some doubt; see the notes after the results.", "values": {"filled_shells": {"La 5d": {"electrons_per_atom": 1.8, "centre_eV": null, "lower_mark_eV": null, "upper_mark_eV": -1.2}, "La 4f": {"electrons_per_atom": 0.2, "centre_eV": -1.66, "lower_mark_eV": -3.1, "upper_mark_eV": -0.7}, "Y 4d": {"electrons_per_atom": 1.7, "centre_eV": null, "lower_mark_eV": null, "upper_mark_eV": -1.2}, "Se 4p": {"electrons_per_atom": 4.7, "centre_eV": -2.26, "lower_mark_eV": -3.7, "upper_mark_eV": -1.0}}, "shares_within_0.3_eV_of_the_valence_band_top_percent": {"Se 4p": 91, "Y 4d": 4, "La 4f": 1, "La 5d": 1, "the rest": 3}, "shares_within_0.3_eV_of_the_conduction_band_bottom_percent": {"Y 4d": 44, "La 5d": 37, "Se 4p": 11, "La 4f": 3, "the rest": 5}, "shares_of_the_highest_filled_state_percent": {"Se 4p": 96, "Y 4d": 1, "La 4f": 1, "the rest": 3}, "shares_of_the_lowest_empty_state_percent": {"Y 4d": 43, "La 5d": 37, "Se 4p": 12, "La 4f": 2, "the rest": 6}}, "structure": {"cell": {"a": 11.585, "b": 4.147, "c": 11.878, "beta": 109.15}, "sites": [["La", "2e", 0.0496, 0.25, 0.196], ["Y", "2e", 0.1597, 0.25, 0.5868], ["Y", "2e", 0.4422, 0.25, 0.3339], ["Y", "2e", 0.6799, 0.25, 1], ["Se", "2e", 0.1195, 0.25, 0.9646], ["Se", "2e", 0.3917, 0.25, 0.5567], ["Se", "2e", 0.4813, 0.25, 0.1141], ["Se", "2e", 0.7342, 0.25, 0.7712], ["Se", "2e", 0.8024, 0.25, 0.2501], ["Se", "2e", 0.9163, 0.25, 0.5931]], "relaxed_in": "r²SCAN+rVV10", "starting_structure": "a calculated one from the Alexandria database"}, "ground_state": {"method": "r²SCAN+rVV10", "program": "our DFT code", "energy_above_hull_meV_per_atom": 0, "magnetic_order": "none"}, "notes_on_the_results": {"notes": ["Part of La 5d lies far down, among the s bands, which pull its lower mark down to −11.1 eV, and can pull its centre too, which comes out at −3.30 eV, so neither is given as a value.", "Part of Y 4d lies far down, among the s bands, which pull its lower mark down to −11.2 eV, and can pull its centre too, which comes out at −3.28 eV, so neither is given as a value.", "Energies are from the valence-band top, and states are counted down to −12 eV, or −17 for La 5d, Y 4d and Se 4p. A shell may have gaps between its marks, so its centre is a mean and needn't be a level. Weight in a distant band can pull a mark far out, and the centre too.", "The remaining notes are on the crystal's structure and ground state.", "At its size, the gap in r²SCAN+rVV10 is typically 20 to 40% too narrow, by our tests, and can be under half the real one."]}, "run_times": {"this_property": ["Our DFT code, r²SCAN+rVV10 single point with density of states (20 atoms, 54 k-points, 350-point k-mesh for the density of states): 77 s on 16 vCPUs (AMD EPYC)."]}}